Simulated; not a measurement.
{"formula": "Co3(AsO4)2", "space_group": "P2_1/c", "property": "electric field gradients and quadrupole couplings", "method": {"name": "r²SCAN+U (U = 2.3 eV on Co)", "program": "dft", "known_error": "In our tests on 74 crystals, none a known magnet or with a U, 83 quadrupole couplings lay typically 10% from the measured ones, but small ones can be far off, and in four salts with nearly degenerate d orbitals Fe's Mössbauer splittings were mostly 1.6 to 3 times too large."}, "notes": ["The gradients are for atoms at rest. Vzz is the tensor's principal value of largest size. A coupling is the size of eQVzz/h, for the isotope's tabulated quadrupole moment Q (Stone, IAEA, INDC(NDS)-0833, 2021). A site's number counts its element's sites in the structure's order.", "The gradients are those of the magnetic state, whose order, uneven filling of the orbitals or slight distortion can give a site a gradient or an asymmetry that the structure's symmetry forbids. Where it makes a site's atoms differ, the largest is given. An NQR line leaves out the hyperfine field of that order, which would split it.", "The remaining notes are on the crystal's structure and ground state.", "In our tests on oxides, the gap in r²SCAN with a U missed measured ones by 0.5 eV on average, and was about as often too wide as too narrow.", "r²SCAN+U can choose the wrong magnetic order, or give one to a crystal that really has none."], "caution": "Some of these results are doubtful; see the notes after them.", "structure": {"cell": {"a": 5.835, "b": 9.711, "c": 10.34, "beta": 93.2}, "sites": [["Co", "4e", 0.1179, 0.1332, 0.4687], ["Co", "4e", 0.352, 0.1396, 0.2166], ["Co", "4e", 0.3541, 0.6224, 0.5578], ["As", "4e", 0.1287, 0.0538, 0.7967], ["As", "4e", 0.3649, 0.6557, 0.8812], ["O", "4e", 0.108, 0.0076, 0.1331], ["O", "4e", 0.1192, 0.0071, 0.6391], ["O", "4e", 0.1356, 0.2279, 0.8096], ["O", "4e", 0.1558, 0.729, 0.9655], ["O", "4e", 0.3652, 0.0175, 0.3816], ["O", "4e", 0.3734, 0.5131, 0.3767], ["O", "4e", 0.3824, 0.7219, 0.7304], ["O", "4e", 0.4022, 0.2419, 0.5467]], "relaxed_in": "r²SCAN+U (U = 2.3 eV on Co)", "starting_structure": "a calculated one from the Materials Project"}, "values": {"sites": {"Co1": {"Vzz_1e21_V_per_m2": 9.81, "asymmetry": 0.53, "isotope": "59Co", "quadrupole_coupling_size_MHz": 99.6, "highest_NQR_line_MHz": 20.7}, "Co2": {"Vzz_1e21_V_per_m2": 9.62, "asymmetry": 0.52, "isotope": "59Co", "quadrupole_coupling_size_MHz": 97.7, "highest_NQR_line_MHz": 20.3}, "Co3": {"Vzz_1e21_V_per_m2": 9.0, "asymmetry": 0.92, "isotope": "59Co", "quadrupole_coupling_size_MHz": 91.4, "highest_NQR_line_MHz": 17.8}, "As1": {"Vzz_1e21_V_per_m2": 2.6, "asymmetry": 0.73, "Vzz_axis": "at 83° to its shortest bond (to O)", "isotope": "75As", "quadrupole_coupling_size_MHz": 19.5, "highest_NQR_line_MHz": 10.6}, "As2": {"Vzz_1e21_V_per_m2": 5.66, "asymmetry": 0.1, "Vzz_axis": "at 82° to its shortest bond (to O)", "isotope": "75As", "quadrupole_coupling_size_MHz": 42.5, "highest_NQR_line_MHz": 21.3}, "O1": {"Vzz_1e21_V_per_m2": 13.9, "asymmetry": 0.31, "isotope": "17O", "quadrupole_coupling_size_MHz": 8.58, "highest_NQR_line_MHz": 2.53}, "O2": {"Vzz_1e21_V_per_m2": 14.6, "asymmetry": 0.26, "isotope": "17O", "quadrupole_coupling_size_MHz": 9.02, "highest_NQR_line_MHz": 2.67}, "O3": {"Vzz_1e21_V_per_m2": 14.1, "asymmetry": 0.37, "isotope": "17O", "quadrupole_coupling_size_MHz": 8.75, "highest_NQR_line_MHz": 2.56}, "O4": {"Vzz_1e21_V_per_m2": 12.7, "asymmetry": 0.45, "isotope": "17O", "quadrupole_coupling_size_MHz": 7.86, "highest_NQR_line_MHz": 2.27}, "O5": {"Vzz_1e21_V_per_m2": 14.1, "asymmetry": 0.22, "isotope": "17O", "quadrupole_coupling_size_MHz": 8.75, "highest_NQR_line_MHz": 2.6}, "O6": {"Vzz_1e21_V_per_m2": 12.9, "asymmetry": 0.19, "isotope": "17O", "quadrupole_coupling_size_MHz": 8.01, "highest_NQR_line_MHz": 2.39}, "O7": {"Vzz_1e21_V_per_m2": 12.5, "asymmetry": 0.42, "isotope": "17O", "quadrupole_coupling_size_MHz": 7.76, "highest_NQR_line_MHz": 2.26}, "O8": {"Vzz_1e21_V_per_m2": 10.7, "asymmetry": 0.19, "isotope": "17O", "quadrupole_coupling_size_MHz": 6.6, "highest_NQR_line_MHz": 1.97}}}, "ground_state": {"method": "r²SCAN+U", "program": "dft", "energy_above_hull_meV_per_atom": 0, "magnetic_order": "antiferromagnetic"}, "notes_on_the_results": {"notes": ["By Löwdin's projections, As1's p orbital along the axis of Vzz holds 0.67 electrons, and the two across it 0.66 each on average; As2's p orbital along the axis of Vzz holds 0.68 electrons, and the two across it 0.67 each on average. These counts move charge from anions to cations, so they compare only between sites with like neighbours, and to about 0.03 electron. In our tests an imbalance of under 0.2 electron followed the gradient poorly.", "Where the asymmetry is near 1, Vzz's sign and axis say little.", "The remaining notes are on the crystal's structure and ground state.", "The electrons with a U may settle in several states, and this is the lowest that a search found in this cell."]}, "run_times": {"this_property": ["r²SCAN+U single point with electric field gradients (104 atoms, 36 k-points, spin-polarised): 8.2 min on 16 vCPUs (AMD EPYC).", "r²SCAN+U single point (104 atoms, 36 k-points, spin-polarised): 4.4 min on 32 vCPUs (AMD EPYC).", "Together these used 4.6 vCPU-hours."]}}